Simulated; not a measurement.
{"material": "amorphous SiO₂/largely crystalline HfO₂ with an oxide layer of 75% Po and 25% Dy", "family": "dipole layers between amorphous silica and largely crystalline hafnia", "design": {"dopant": "Dy", "codopant": "Po", "share": 75}, "added_cations_1e14_per_cm2": {"Dy": 1.81, "Po": 5.44}, "method": "Learned potentials made this structure. NEP89 quenched the two films, and PET-MAD relaxed them, and then, with every mass set to 25 u, melted the middle of the stack at 5000 K, held it at 3200 K for 4.5 ps, cooled it to 1400 K in 9 ps and then to 100 K, and relaxed it. r²SCAN in our DFT code at 500 eV (PAW, Γ point, dipole correction) then relaxed it for up to 12 steps, towards 0.12 eV/Å. Atoms tagged 0 stayed where the potentials put them, and those tagged 2 moved as one body. The undoped stacks' and crystalline oxides' values were calculated beforehand in our DFT code, with the same PAW files. A threshold shift is the vacuum step of a blank, which is the same stack with a layer of HfO₂, less this stack's. The learned potential is poor for open 4f shells, so it melted Y in place of Dy, and only the DFT relaxation tells the two apart. There Dy is trivalent, with its 4f electrons held in the core, so their levels are left out of the gap.", "check_against_measurements": "This method missed its check: for six elements, differences between mean shifts were 0.32 V off, where 0.25 was allowed and predicting no change gives 0.44. That supports a large change's direction, and not its size. The other quantities are unchecked. Measured with Dy alone, in other stacks: about −0.25 V from a 1 nm cap, of which an unknown share reached the interface (Van Elshocht et al., Journal of Vacuum Science and Technology B 27, 209, 2009). No measured shift was compared for Po.", "limits": "There is no silicon channel, gate metal or fixed charge, and the layer was put at the interface by hand. The potentials have no explicit long-range electrostatics. PET-MAD's energies favour large dipoles more than r²SCAN's do, so it probably exaggerates differences between layers. The slab's free faces can set its gap. The melt's height is fixed by an assumed volume for each oxide, which the added thickness mostly repeats.", "note": "This is one small glass. Its step scatters from glass to glass by 0.6 to 1.2 V, depending on the layer, so only the mean of many is a prediction. A state's shares are as our DFT code divides it among the atoms, and another division would give other shares.", "caution": "Some of these results are doubtful; see the notes after them.", "zero_of_the_shifts": "The blank only adds HfO₂ to HfO₂, which should shift nothing, yet its vacuum step lies 0.26 ± 0.05 V from that of the stack with no layer, for an unknown cause. So the zero of these shifts is unsure by about that much, and those from the blank were mostly more negative than the measured ones.", "threshold_shift_of_all_cells_V": {"mean": -0.756, "standard_error": 0.068, "cells": 127, "mean_from_the_stack_with_no_layer": -0.495}, "r2SCAN": {"vacuum_step_hafnia_less_silica_eV": -0.712, "slab_gap_eV": 2.644, "highest_filled_state_shares": {"O": 0.95, "Si": 0.0, "Hf": 0.05, "Po": 0.0, "Dy": 0.0}, "lowest_empty_state_shares": {"O": 0.45, "Si": 0.01, "Hf": 0.02, "Po": 0.5, "Dy": 0.02}, "threshold_shift_V": -0.085, "largest_force_left_eV_per_angstrom": 0.886, "dopants": {"Dy": {"effective_coordination_number": 5.27, "oxygen_bond_angstrom": 2.273, "share_of_its_oxygens_on_Si": 0.27, "share_of_its_oxygens_on_Hf": 0.36}, "Po": {"effective_coordination_number": 3.84, "oxygen_bond_angstrom": 2.101, "share_of_its_oxygens_on_Si": 0.5, "share_of_its_oxygens_on_Hf": 0.33}}, "Si_O_Si_bridges": 41, "oxygens_on_one_Si": 14, "O_O_bonds": 0}, "structure_from_the_learned_potentials": {"cell_angstrom": [10.5, 10.5, 29.0], "elements": "O Si O O Si O O O Si O O O Si Si O O Si O O Si Si Si O O O O O O O Si Si O O Si O Si Si O Si O O O O O O O Si O O Si O Si O Si O Si O O O Si O O O Si O O Si Si O O O O O O Hf O O Hf O Hf O Hf O O Hf O O O O O O Hf O O Hf Hf O O Hf O Hf O O O O O O Hf Hf Hf O Hf O Hf Hf O Hf O O O O Hf O O O Hf Hf O O Hf O O O Hf O O Hf O O O Hf O O O O Po O O O O Dy O O O Po O Po O O Po O Po O O Po Dy O", "tags": "11101001111001111000000001101101110011010000100011111010011010010000101122212222121121212211212111112211211111222112112211221221122212111222122111111111111111111111111", "positions_angstrom": [[3.842, 0.306, 20.2], [8.314, 7.068, 11.836], [5.995, 6.169, 8.947], [5.727, 4.44, 7.164], [4.552, 8.719, 11.406], [9.86, 3.636, 5.765], [4.069, 10.345, 7.503], [7.846, 7.715, 10.384], [3.172, 2.263, 13.403], [6.775, 3.7, 9.429], [9.53, 10.009, 17.851], [3.89, 1.062, 5.161], [5.192, 7.603, 5.949], [7.178, 2.082, 9.455], [0.75, 4.944, 9.866], [3.192, 5.803, 8.987], [1.601, 6.14, 9.143], [2.062, 2.992, 5.513], [9.553, 6.292, 5.923], [6.739, 4.906, 8.322], [4.602, 10.347, 5.958], [10.162, 10.208, 6.39], [0.714, 2.523, 7.701], [4.682, 3.587, 5.076], [3.867, 2.398, 7.419], [1.496, 4.554, 18.136], [2.144, 5.113, 14.509], [0.279, 1.008, 5.593], [8.664, 1.986, 8.746], [8.54, 8.664, 9.246], [3.622, 2.554, 5.8], [1.435, 7.523, 10.004], [7.287, 1.658, 11.035], [4.949, 2.48, 15.599], [6.201, 0.14, 6.125], [4.479, 6.776, 8.792], [2.17, 4.755, 12.965], [0.274, 1.526, 10.243], [4.22, 1.172, 8.445], [3.01, 1.352, 9.539], [7.399, 4.626, 5.188], [4.439, 8.884, 5.251], [8.222, 4.952, 7.636], [5.248, 6.187, 5.154], [5.799, 1.357, 8.884], [1.017, 6.368, 7.63], [5.783, 4.693, 5.572], [9.318, 7.638, 8.258], [0.706, 4.206, 12.44], [10.33, 4.798, 11.201], [4.206, 10.139, 10.723], [2.837, 0.459, 10.874], [8.533, 8.248, 12.901], [8.778, 4.847, 6.089], [4.496, 1.726, 14.184], [7.301, 9.563, 6.628], [8.658, 9.953, 5.849], [0.44, 2.255, 16.592], [3.276, 8.47, 12.439], [10.303, 7.266, 7.014], [9.804, 0.328, 12.486], [10.142, 0.188, 7.945], [4.367, 7.405, 7.319], [10.408, 0.14, 11.038], [7.586, 9.566, 8.231], [0.325, 8.695, 6.36], [10.347, 1.604, 8.712], [0.586, 2.57, 6.085], [8.606, 0.286, 15.15], [6.732, 8.081, 6.226], [9.441, 9.648, 10.196], [4.55, 7.732, 10.133], [8.826, 9.444, 21.909], [5.327, 6.721, 22.108], [1.828, 8.195, 23.494], [7.18, 10.479, 20.309], [3.569, 1.799, 23.918], [0.074, 0.359, 22.388], [5.32, 4.192, 21.912], [0.074, 5.608, 22.395], [6.391, 9.541, 15.09], [5.329, 8.194, 23.499], [3.456, 5.452, 20.116], [0.526, 7.585, 14.617], [7.075, 0.357, 22.395], [1.564, 7.368, 18.024], [7.073, 1.797, 23.923], [5.523, 5.693, 18.175], [0.077, 9.49, 23.861], [1.825, 6.72, 22.106], [0.133, 5.086, 20.204], [8.83, 9.343, 19.748], [1.823, 1.471, 22.102], [2.756, 1.204, 12.283], [8.821, 2.944, 23.499], [3.456, 6.742, 18.275], [6.324, 1.819, 16.12], [0.139, 5.147, 16.242], [8.556, 3.9, 19.848], [7.034, 8.61, 18.616], [1.821, 2.943, 23.495], [7.08, 9.49, 23.871], [9.504, 2.459, 19.07], [9.878, 6.366, 11.611], [3.576, 7.051, 23.918], [3.673, 2.418, 16.628], [1.92, 0.007, 17.725], [5.398, 9.585, 19.724], [1.935, 3.994, 16.154], [3.421, 1.174, 18.416], [0.073, 1.796, 23.919], [3.575, 5.608, 22.393], [8.826, 6.721, 22.107], [7.435, 6.657, 18.287], [0.219, 1.088, 18.454], [8.824, 1.474, 22.106], [2.041, 3.884, 19.886], [5.076, 6.821, 14.191], [3.579, 9.493, 23.87], [0.078, 7.048, 23.922], [8.137, 2.617, 13.612], [0.01, 6.026, 18.307], [5.332, 9.442, 21.913], [5.325, 1.47, 22.109], [7.14, 6.382, 16.293], [8.828, 8.194, 23.496], [7.074, 5.606, 22.396], [4.353, 7.978, 19.441], [9.457, 7.385, 16.863], [3.574, 0.357, 22.392], [7.064, 4.239, 23.873], [1.831, 9.442, 21.908], [1.735, 2.004, 19.383], [5.321, 2.945, 23.498], [5.136, 0.097, 17.923], [5.344, 3.977, 15.177], [5.385, 4.341, 19.759], [8.815, 4.194, 21.915], [7.078, 7.047, 23.924], [1.821, 4.192, 21.912], [5.26, 5.79, 15.928], [0.066, 4.239, 23.869], [3.57, 4.242, 23.87], [3.444, 5.229, 16.777], [6.803, 3.036, 19.581], [10.427, 1.503, 14.694], [2.423, 6.068, 12.049], [3.366, 3.69, 12.64], [1.464, 10.018, 10.963], [8.706, 5.045, 18.207], [7.712, 10.256, 13.11], [0.932, 10.334, 14.948], [7.085, 5.599, 20.25], [7.466, 5.838, 12.398], [1.321, 7.786, 12.077], [3.919, 3.056, 19.303], [7.135, 0.078, 16.738], [1.981, 2.519, 14.475], [4.277, 7.697, 16.538], [4.528, 8.664, 14.609], [9.267, 7.417, 19.361], [9.463, 6.389, 15.085], [5.712, 9.001, 12.515], [9.023, 3.91, 11.02], [7.295, 3.612, 12.172], [0.683, 8.952, 16.592], [10.368, 0.072, 20.234]]}, "structure_after_r2SCAN": {"cell_angstrom": [10.5, 10.5, 29.0], "elements": "O Si O O Si O O O Si O O O Si Si O O Si O O Si Si Si O O O O O O O Si Si O O Si O Si Si O Si O O O O O O O Si O O Si O Si O Si O Si O O O Si O O O Si O O Si Si O O O O O O Hf O O Hf O Hf O Hf O O Hf O O O O O O Hf O O Hf Hf O O Hf O Hf O O O O O O Hf Hf Hf O Hf O Hf Hf O Hf O O O O Hf O O O Hf Hf O O Hf O O O Hf O O Hf O O O Hf O O O O Po O O O O Dy O O O Po O Po O O Po O Po O O Po Dy O", "tags": "11101001111001111000000001101101110011010000100011111010011010010000101122212222121121212211212111112211211111222112112211221221122212111222122111111111111111111111111", "positions_angstrom": [[4.277, 0.148, 19.874], [8.417, 7.034, 11.765], [6.006, 6.181, 8.937], [5.727, 4.44, 7.164], [4.607, 8.72, 11.379], [9.86, 3.636, 5.765], [4.069, 10.345, 7.503], [7.873, 7.704, 10.365], [3.359, 2.249, 13.156], [6.796, 3.716, 9.454], [9.924, 9.89, 17.519], [3.89, 1.062, 5.161], [5.192, 7.603, 5.949], [7.187, 2.096, 9.54], [0.838, 4.905, 9.827], [3.218, 5.781, 8.958], [1.636, 6.148, 9.123], [2.062, 2.992, 5.513], [9.553, 6.292, 5.923], [6.739, 4.906, 8.322], [4.602, 10.347, 5.958], [10.162, 10.208, 6.39], [0.714, 2.523, 7.701], [4.682, 3.587, 5.076], [3.867, 2.398, 7.419], [1.94, 4.473, 17.882], [2.607, 5.071, 14.324], [0.279, 1.008, 5.593], [8.664, 1.968, 8.79], [8.544, 8.663, 9.222], [3.622, 2.554, 5.8], [1.45, 7.509, 9.976], [7.351, 1.666, 11.121], [5.273, 2.368, 15.236], [6.201, 0.14, 6.125], [4.479, 6.776, 8.792], [2.392, 4.754, 12.782], [0.317, 1.519, 10.225], [4.22, 1.172, 8.445], [2.985, 1.332, 9.491], [7.399, 4.626, 5.188], [4.439, 8.884, 5.251], [8.222, 4.952, 7.636], [5.248, 6.187, 5.154], [5.786, 1.377, 8.955], [1.017, 6.368, 7.63], [5.783, 4.693, 5.572], [9.318, 7.638, 8.258], [0.85, 4.258, 12.423], [10.44, 4.779, 11.164], [4.232, 10.132, 10.688], [2.84, 0.41, 10.795], [8.716, 8.178, 12.848], [8.778, 4.847, 6.089], [4.746, 1.691, 13.804], [7.301, 9.563, 6.628], [8.658, 9.953, 5.849], [0.715, 2.102, 16.363], [3.382, 8.482, 12.469], [10.303, 7.266, 7.014], [9.884, 0.318, 12.408], [10.142, 0.188, 7.945], [4.367, 7.405, 7.319], [10.468, 0.108, 10.961], [7.586, 9.566, 8.231], [0.325, 8.695, 6.36], [10.347, 1.604, 8.712], [0.586, 2.57, 6.085], [8.844, 0.294, 14.878], [6.732, 8.081, 6.226], [9.435, 9.641, 10.183], [4.544, 7.733, 10.116], [9.277, 9.29, 21.598], [5.777, 6.567, 21.798], [2.278, 8.041, 23.184], [7.612, 10.33, 19.964], [4.019, 1.646, 23.607], [0.524, 0.205, 22.077], [5.77, 4.038, 21.601], [0.524, 5.454, 22.084], [6.733, 9.339, 14.963], [5.779, 8.041, 23.188], [3.894, 5.286, 19.82], [0.81, 7.362, 14.303], [7.525, 0.203, 22.085], [1.972, 7.255, 17.693], [7.523, 1.643, 23.612], [5.961, 5.56, 17.861], [0.527, 9.337, 23.551], [2.275, 6.567, 21.796], [0.573, 4.976, 19.916], [9.266, 9.217, 19.455], [2.274, 1.318, 21.792], [2.709, 1.162, 12.188], [9.271, 2.79, 23.188], [3.838, 6.566, 18.048], [6.611, 1.612, 15.681], [0.509, 4.983, 15.981], [8.995, 3.773, 19.545], [7.454, 8.499, 18.215], [2.272, 2.789, 23.185], [7.53, 9.337, 23.561], [10.026, 2.332, 18.916], [9.958, 6.335, 11.572], [4.027, 6.897, 23.607], [4.051, 2.299, 16.319], [2.337, -0.141, 17.381], [5.815, 9.414, 19.442], [2.325, 3.897, 15.91], [3.84, 1.029, 18.113], [0.524, 1.642, 23.608], [4.025, 5.454, 22.082], [9.276, 6.568, 21.797], [7.861, 6.525, 17.989], [0.65, 0.944, 18.156], [9.274, 1.32, 21.795], [2.473, 3.721, 19.6], [5.349, 6.763, 13.978], [4.029, 9.339, 23.559], [0.528, 6.895, 23.612], [8.697, 3.282, 13.739], [0.438, 5.919, 18.061], [5.782, 9.288, 21.602], [5.775, 1.316, 21.798], [7.577, 6.166, 15.963], [9.278, 8.041, 23.185], [7.524, 5.453, 22.086], [4.809, 7.79, 19.177], [9.822, 7.229, 16.565], [4.024, 0.204, 22.082], [7.515, 4.085, 23.562], [2.281, 9.288, 21.598], [2.186, 1.861, 19.041], [5.771, 2.791, 23.187], [5.539, -0.077, 17.599], [5.692, 3.865, 14.804], [5.826, 4.19, 19.449], [9.266, 4.04, 21.604], [7.529, 6.893, 23.613], [2.272, 4.038, 21.602], [5.651, 5.65, 15.654], [0.517, 4.085, 23.558], [4.02, 4.088, 23.559], [3.892, 5.068, 16.548], [7.254, 2.917, 19.167], [10.664, 1.402, 14.468], [2.543, 6.1, 11.912], [3.498, 3.639, 12.313], [1.492, 9.959, 10.856], [9.152, 4.925, 17.906], [7.839, 10.102, 12.964], [1.169, 10.208, 14.639], [7.515, 5.471, 19.93], [7.519, 5.849, 12.342], [1.424, 7.772, 12.082], [4.36, 2.904, 18.998], [7.474, -0.009, 16.543], [2.272, 2.503, 14.314], [4.703, 7.548, 16.366], [4.829, 8.559, 14.536], [9.671, 7.29, 19.071], [9.753, 6.124, 14.878], [5.86, 8.985, 12.379], [9.117, 3.923, 10.95], [7.5, 3.707, 12.25], [1.013, 8.819, 16.283], [10.828, -0.109, 19.912]]}, "notes_on_the_results": {"known_limit": "Where our DFT code holds a lanthanide's 4f shell in the core, it uses pslibrary's PAW files with an added f projector. That projector was set by agreement with VASP, so a repeat in VASP isn't wholly independent. "}, "run_times": ["melt and quench of 2 cells with the learned potential PET-MAD, 64 runs (167 atoms): 2,096 to 4,806 s each on 4 vCPUs (AMD EPYC, Intel Xeon).", "r²SCAN relaxation in our DFT code, 128 runs (167 atoms): 538 to 2,374 s each on 16 vCPUs (AMD EPYC, Intel Xeon).", "HSE06 single point in our DFT code, 4 runs (167 atoms): 766 to 1,958 s each on 16 vCPUs (AMD EPYC, Intel Xeon)."]}